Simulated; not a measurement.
{"material": "Pnma PdSi(101) on Cmcm ZrSi(111)", "family": "joints between two conductors", "design": {"substrate": "ZrSi", "film": "PdSi", "fit": 1}, "method": "One abrupt interface between two stoichiometric slabs in vacuum, at 0 K, with the film strained to the substrate. Indices are on the axes of each space group's standard setting. Each crystal was relaxed beforehand in r²SCAN+rVV10 in VASP. The learned potential PET-MAD ranked its faces and endings, and with D3 chose the arrangement, and but for magnetic metals and some other magnets set the film's thinning and inner displacements and each slab's far face, which DFT holds as they are. r²SCAN+rVV10 in our DFT code (PAW, 480 eV, dipole correction) relaxed up to 6 Å on each side of the interface, and the same atoms of each slab alone, for up to three pairs of endings. The values are those of the pair with the highest work of separation less the cost of its two cuts, which is the potential's less what the bare slabs gain in DFT.", "check_against_measurements": {"summary": "The works were compared with published values for 30 pairs. The 6 pairs of solid elements, whose values rest on estimated surface energies, were 0.27 J/m² off (root mean square), but the 24 of a metal on a carbide, nitride or boride, mostly measured as liquid drops and then raised by 28% (the median by which the solid metals' calculated surface energies exceed their liquids' measured surface tensions), were 1.3 J/m² too high on average, and their differences hardly beat predicting none (1.15 against 1.26 J/m²). The work functions of 41 faces, nearly all of elements, were 0.31 eV off, and 0.11 eV too low on average. Works between other compounds, and the distance, are unchecked. About a fifth of the library was added after this comparison: most of its magnets, ordered alloys and semimetals, every crystal of over 24 atoms, and those with Pr, Nd or a noble gas.", "properties": {"work of separation": {"bar": "missed, with an error in a change of 1.18 J/m², against a bar of 0.45 and 1.44 for predicting no change", "least_change_taken_as_resolved": "1.45 J/m²"}, "contact potential": {"bar": "missed, with an error in a change of 0.41 eV, against a bar of 0.30 and 0.82 for predicting no change", "least_change_taken_as_resolved": "0.45 eV"}}}, "warnings": ["Nothing tests how far the two crystals would react in time, or whether this interface could be grown. Other faces, endings or oxygen contents can give very different values."], "substrate": {"formula": "ZrSi", "space_group": "Cmcm", "lattice_lengths_A": [3.763, 9.933, 3.751], "face": "(111)", "cells_in_the_ending": 1, "outer_planes_before_relaxing": "ZrSi, ZrSi at 0.8 Å, ZrSi at 2.7 Å", "on_the_relaxed_bare_face": "each element's outermost atom lies at a depth of 0.0 Å for Si and 0.4 Å for Zr", "bare_work_function_eV": 4.19}, "film": {"formula": "PdSi", "space_group": "Pnma", "lattice_lengths_A": [5.599, 3.411, 6.148], "face": "(101)", "cells_in_the_ending": 1, "outer_planes_before_relaxing": "Pd₂Si, Si at 0.9 Å, Si at 1.7 Å, Pd₂Si at 2.5 Å", "on_the_relaxed_bare_face": "each element's outermost atom lies at a depth of 0.0 Å for Pd and 0.1 Å for Si", "note": "The lattice lengths are the unstrained crystal's, and the bare levels the strained film's.", "bare_work_function_eV": 4.88}, "fit": "2 cells of PdSi(101) on 2 of ZrSi(111), with [010] along [11-2], in 54.6 Å² and 88 atoms; the film is strained by +1.0% and −4.7% in the plane and +2.1% along its normal", "values": {"work_of_separation_J_per_m2": 2.48, "shortest_distance_across_A": 2.3, "contact_potential_eV": 0.69}, "standard_errors": {}, "definitions": {"work_of_separation_J_per_m2": "The energy to part the interface into two relaxed slabs, with the film still strained.", "shortest_distance_across_A": "The shortest distance between an atom of the substrate and one of the film.", "contact_potential_eV": "The film's work function less the substrate's, on the bare faces that join."}, "search": ["the learned potential PET-MAD, with D3's dispersion, relaxed 32 placings, and has a work of separation of 2.79 J/m² for this one", "ZrSi ends, before relaxing and in one cell of its face, in ZrSi, ZrSi at 0.8 Å, ZrSi at 2.7 Å", "PdSi ends, before relaxing and in one cell of its face, in Pd₂Si, Si at 0.9 Å, Si at 1.7 Å, Pd₂Si at 2.5 Å"], "other_endings": [], "bonding": "shortest distance across 2.30 Å (Pd–Si, the film's atom first); contacts within 1.17 times their covalent radii and 0.7 Å of both atoms' shortest: Pd–Si 9.2 per nm² at 2.30–2.77 Å, Si–Si 1.8 per nm² at 2.57 Å, Si–Zr 11.0 per nm² at 2.70–3.33 Å, Pd–Zr 11.0 per nm² at 2.94–3.29 Å", "structure": {"cell_A": [[-3.978, 5.143, 0.0], [-6.644, -5.143, 0.0], [0.0, 0.0, 38.4]], "symbols": "Si Zr Zr Si Si Zr Zr Si Si Zr Zr Si Si Zr Zr Si Si Zr Zr Si Si Zr Zr Si Si Zr Zr Si Si Zr Zr Si Si Zr Zr Si Si Zr Zr Si Pd Pd Si Si Si Si Pd Pd Pd Pd Si Si Si Si Pd Pd Pd Pd Si Si Si Si Pd Pd Pd Pd Si Si Si Si Pd Pd Pd Pd Si Si Si Si Pd Pd Pd Pd Si Si Si Si Pd Pd", "substrate_atoms": 40, "positions_from_the_learned_potential_A": [[-6.5, -0.32, 7.3], [-6.6, -2.99, 7.67], [-9.25, -0.92, 8.16], [-2.64, 1.48, 8.07], [-7.91, -2.7, 9.96], [-6.6, -0.28, 10.12], [-3.98, 1.77, 10.65], [-9.35, -0.95, 10.84], [-2.59, 0.01, 12.51], [-7.94, -2.73, 12.68], [-4.0, 4.48, 13.22], [-4.03, 1.75, 13.39], [-2.6, 2.71, 15.06], [-2.66, -0.02, 15.24], [-6.67, -3.11, 15.81], [-4.04, 4.46, 15.92], [-3.97, 0.23, 17.7], [-2.67, 2.68, 17.75], [-6.65, -0.32, 18.39], [-6.8, -3.01, 18.57], [-1.19, -0.32, 7.3], [-5.26, 2.16, 7.67], [-3.94, -0.92, 8.16], [-7.95, 1.48, 8.07], [-6.58, 2.44, 9.96], [-1.29, -0.28, 10.12], [-5.31, -3.37, 10.65], [-4.04, -0.95, 10.84], [-7.9, 0.01, 12.51], [-6.6, 2.41, 12.68], [-5.33, -0.66, 13.22], [-5.37, -3.4, 13.39], [-3.95, -2.43, 15.11], [-7.95, -0.03, 15.26], [-5.36, 2.04, 15.71], [-5.39, -0.7, 15.97], [-9.31, 0.27, 17.69], [-4.03, -2.5, 17.87], [-1.4, -0.41, 18.25], [-5.3, 2.07, 18.31], [-5.91, -4.07, 31.1], [-5.59, 2.36, 31.08], [-1.16, -0.39, 31.02], [-4.04, -2.61, 30.52], [-8.52, 0.08, 29.48], [-4.75, 3.0, 28.96], [-0.37, 0.23, 28.59], [-6.69, 1.5, 28.56], [-2.27, -1.25, 27.03], [-8.61, 0.02, 27.01], [-4.19, -2.73, 26.74], [-0.41, 0.21, 26.2], [-4.9, 2.88, 25.26], [-7.77, 0.67, 24.69], [-3.32, -2.08, 24.46], [-9.68, -0.78, 24.41], [-5.33, -3.47, 22.86], [-4.91, 2.85, 22.81], [-0.55, 0.1, 22.53], [-3.5, -2.03, 22.08], [-7.82, 0.55, 21.14], [-4.12, 3.39, 20.39], [-6.14, -4.54, 20.36], [-6.2, 2.11, 20.43], [-7.9, -1.5, 31.1], [-3.6, -0.22, 31.08], [-3.15, 2.18, 31.02], [-6.03, -0.04, 30.52], [-6.53, -2.49, 29.48], [-2.77, 0.43, 28.96], [-2.36, 2.8, 28.59], [-4.7, -1.07, 28.56], [-4.26, 1.32, 27.03], [-6.62, -2.55, 27.01], [-6.18, -0.16, 26.74], [-2.4, 2.79, 26.2], [-2.91, 0.3, 25.26], [-5.75, -1.89, 24.77], [-5.34, 0.52, 24.44], [-7.69, -3.39, 24.43], [-7.17, -1.06, 22.9], [-2.98, 0.3, 22.81], [-2.5, 2.67, 22.56], [-5.36, 0.44, 21.95], [-5.88, -2.01, 20.77], [-2.02, 1.01, 20.5], [-8.35, -1.71, 20.4], [-3.96, -0.6, 20.21]], "relaxed_positions_A": [[-6.5, -0.32, 7.3], [-6.6, -2.99, 7.67], [-9.25, -0.92, 8.16], [-2.64, 1.48, 8.07], [-7.91, -2.7, 9.96], [-6.6, -0.28, 10.12], [-3.98, 1.77, 10.65], [-9.35, -0.95, 10.84], [-2.59, 0.01, 12.51], [-7.94, -2.73, 12.68], [-4.0, 4.48, 13.22], [-4.03, 1.75, 13.39], [-2.6, 2.73, 15.07], [-2.65, -0.0, 15.25], [-6.66, -3.07, 15.82], [-4.02, 4.5, 15.92], [-3.96, 0.29, 17.72], [-2.67, 2.75, 17.79], [-6.66, -0.29, 18.42], [-6.8, -2.99, 18.6], [-1.19, -0.32, 7.3], [-5.26, 2.16, 7.67], [-3.94, -0.92, 8.16], [-7.95, 1.48, 8.07], [-6.58, 2.44, 9.96], [-1.29, -0.28, 10.12], [-5.31, -3.37, 10.65], [-4.04, -0.95, 10.84], [-7.9, 0.01, 12.51], [-6.6, 2.41, 12.68], [-5.33, -0.66, 13.22], [-5.37, -3.4, 13.39], [-3.94, -2.42, 15.11], [-7.95, -0.01, 15.26], [-5.35, 2.08, 15.73], [-5.38, -0.65, 15.99], [-9.3, 0.33, 17.69], [-4.01, -2.43, 17.87], [-1.39, -0.36, 18.24], [-5.3, 2.13, 18.35], [-5.89, -4.06, 31.18], [-5.56, 2.36, 31.16], [-1.14, -0.38, 31.1], [-4.01, -2.6, 30.6], [-8.49, 0.09, 29.56], [-4.73, 3.01, 29.04], [-0.35, 0.24, 28.67], [-6.66, 1.51, 28.64], [-2.24, -1.24, 27.11], [-8.58, 0.03, 27.09], [-4.16, -2.72, 26.82], [-0.38, 0.22, 26.28], [-4.87, 2.88, 25.34], [-7.75, 0.67, 24.71], [-3.29, -2.08, 24.52], [-9.65, -0.77, 24.48], [-5.29, -3.44, 22.89], [-4.86, 2.88, 22.88], [-0.5, 0.13, 22.57], [-3.45, -2.0, 22.12], [-7.78, 0.53, 21.18], [-4.1, 3.39, 20.39], [-6.06, -4.54, 20.35], [-6.13, 2.09, 20.49], [-7.88, -1.49, 31.18], [-3.57, -0.21, 31.16], [-3.13, 2.19, 31.1], [-6.0, -0.03, 30.6], [-6.5, -2.48, 29.56], [-2.74, 0.44, 29.04], [-2.33, 2.81, 28.67], [-4.67, -1.06, 28.64], [-4.23, 1.33, 27.11], [-6.59, -2.54, 27.09], [-6.15, -0.15, 26.82], [-2.37, 2.79, 26.28], [-2.88, 0.31, 25.34], [-5.72, -1.88, 24.82], [-5.32, 0.54, 24.52], [-7.65, -3.38, 24.51], [-7.11, -1.07, 22.95], [-2.94, 0.31, 22.9], [-2.46, 2.68, 22.65], [-5.31, 0.46, 22.04], [-5.85, -1.99, 20.78], [-1.96, 0.98, 20.51], [-8.33, -1.74, 20.48], [-3.95, -0.56, 20.25]], "largest_force_eV_per_A": 0.016}, "run_times": ["structure search with the learned potential PET-MAD and D3 (88 atoms): 139 s on 16 vCPUs (AMD EPYC).", "r²SCAN+rVV10 relaxation of a slab in our DFT code, 3 runs (40 to 88 atoms): 24 to 141 s each on 16 vCPUs (AMD EPYC).", "r²SCAN+rVV10 single point of a slab in our DFT code, 3 runs (40 to 88 atoms): 39 to 171 s each on 16 vCPUs (AMD EPYC)."]}